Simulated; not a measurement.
{"series": "Permittivity and gap: perovskite SrTiO₃ with 1 Y for Ti and 1 M for Ti in 4 formula units, in the lowest arrangement found, stress-free", "what_changes": "M", "about": "These values are gathered from the members' own records, and the series may have further members that aren't given here. A pair of members is compared in the methods that have both. The methods disagree on it if two put it in opposite orders, each by more than any stated margin, and it's otherwise too close to tell if one is within that margin. Signs are counted likewise. A percentage is null where the mean size is within the margin. Agreement between methods doesn't show that they're right.", "quantities": [{"quantity": "1000 over the mean static permittivity", "methods_and_checks": ["DFT in VASP at 0 K, in small ordered cells, from structures that the learned potential PET-MAD proposed. Each functional has its own relaxations. A ferroelectric cell's permittivity is that of one frozen domain. So a dopant or strain that makes it more polar can lower it here, and yet raise it at room temperature, by bringing the Curie point nearer. No such permittivity has a check against measurements. Of the checks against measurements that bear on such cells, r²SCAN+rVV10 passed 2 and missed 3, as the members' records say. It missed the check of changes with doping and alloying. A doped cell is one arrangement in one shape of cell, either of which can decide the sign of a change. Undoped SrTiO₃ is slightly ferroelectric here in r²SCAN+rVV10 and PBEsol, but not in the LDA, so a change that undoes this can raise its permittivity. The real crystal isn't polar even when cold, because of its ions' quantum motion, which is left out here."], "members": [{"member": "Nb", "note": "As the cell repeats, its added Y and Nb atoms form endless sheets of sites under 4 Å apart. By formal charges, its ions' shifts give a polarisation in µC/cm² of 20.2 in r²SCAN+rVV10, 23.3 in PBEsol and 20.1 in the LDA. Its own record lists a doubt.", "r²SCAN+rVV10": 25.5, "PBEsol": 24.7, "LDA": 21.7}, {"member": "Ta", "note": "As the cell repeats, its added Y and Ta atoms form endless sheets of sites under 4 Å apart. By formal charges, its ions' shifts give a polarisation in µC/cm² of 18.5 in r²SCAN+rVV10, 21 in PBEsol and 18.5 in the LDA. Its own record lists a doubt.", "r²SCAN+rVV10": 19.8, "PBEsol": 20.9, "LDA": 19.2}], "agreement": {"margin": 0.4, "all methods": {"on_each_member's_sign": {"agree": 2, "disagree": 0}, "on_each_pair's_order": {"agree": 1, "disagree": 0}}, "PBEsol against r²SCAN+rVV10": {"on_each_member's_sign": {"agree": 2, "disagree": 0}, "on_each_pair's_order": {"agree": 1, "disagree": 0}, "mean_difference": 0.15, "mean_absolute_difference_as_percent_of_the_mean_size": 4.2, "mean_absolute_difference_in_changes_between_members_as_percent_of_their_mean_size": 33.3}, "LDA against r²SCAN+rVV10": {"on_each_member's_sign": {"agree": 2, "disagree": 0}, "on_each_pair's_order": {"agree": 1, "disagree": 0}, "mean_difference": -2.2, "mean_absolute_difference_as_percent_of_the_mean_size": 9.7, "mean_absolute_difference_in_changes_between_members_as_percent_of_their_mean_size": 56.1}}}, {"quantity": "the permittivity between fields of ±1 MV/cm along the most polarisable axis", "methods_and_checks": ["DFT in VASP at 0 K, in small ordered cells, from structures that the learned potential PET-MAD proposed. Each functional has its own relaxations. Of the checks against measurements that bear on such cells, r²SCAN+rVV10 passed none and missed 1, as the members' records say. A doped cell is one arrangement in one shape of cell, either of which can decide the sign of a change."], "members": [{"member": "Nb", "note": "As the cell repeats, its added Y and Nb atoms form endless sheets of sites under 4 Å apart. Its own record lists a doubt.", "r²SCAN+rVV10": 46.2, "PBEsol": 49.2, "LDA": 163.0}, {"member": "Ta", "note": "As the cell repeats, its added Y and Ta atoms form endless sheets of sites under 4 Å apart. Its own record lists a doubt.", "r²SCAN+rVV10": 109.0, "PBEsol": 110.0, "LDA": 92.9}], "agreement": {"margin": 2.8, "all methods": {"on_each_member's_sign": {"agree": 2, "disagree": 0}, "on_each_pair's_order": {"agree": 0, "disagree": 1}}, "PBEsol against r²SCAN+rVV10": {"on_each_member's_sign": {"agree": 2, "disagree": 0}, "on_each_pair's_order": {"agree": 1, "disagree": 0}, "mean_difference": 2.0, "mean_absolute_difference_as_percent_of_the_mean_size": 2.6, "mean_absolute_difference_in_changes_between_members_as_percent_of_their_mean_size": 3.2}, "LDA against r²SCAN+rVV10": {"on_each_member's_sign": {"agree": 2, "disagree": 0}, "on_each_pair's_order": {"agree": 0, "disagree": 1}, "mean_difference": 50.4, "mean_absolute_difference_as_percent_of_the_mean_size": 85.6, "mean_absolute_difference_in_changes_between_members_as_percent_of_their_mean_size": 211.6}}}, {"quantity": "the gap, in eV", "methods_and_checks": ["DFT in VASP at 0 K, in small ordered cells, from structures that the learned potential PET-MAD proposed. Each functional has its own relaxations, but for the hybrids and any G₀W₀, which are on the r²SCAN+rVV10 structures. Of the checks against measurements that bear on such cells, HSE06 passed 1 and missed none, as the members' records say. A doped cell is one arrangement in one shape of cell, either of which can decide the sign of a change."], "members": [{"member": "Nb", "note": "As the cell repeats, its added Y and Nb atoms form endless sheets of sites under 4 Å apart. Its own record lists a doubt.", "r²SCAN+rVV10": 3.1, "PBEsol": 2.77, "LDA": 2.57, "HSE06": 4.27, "dielectric-dependent hybrid": 4.54}, {"member": "Ta", "note": "As the cell repeats, its added Y and Ta atoms form endless sheets of sites under 4 Å apart. Its own record lists a doubt.", "r²SCAN+rVV10": 3.14, "PBEsol": 2.81, "LDA": 2.61, "HSE06": 4.31, "dielectric-dependent hybrid": 4.6}], "agreement": {"margin": 0.02, "all methods": {"on_each_member's_sign": {"agree": 2, "disagree": 0}, "on_each_pair's_order": {"agree": 1, "disagree": 0}}, "PBEsol against r²SCAN+rVV10": {"on_each_member's_sign": {"agree": 2, "disagree": 0}, "on_each_pair's_order": {"agree": 1, "disagree": 0}, "mean_difference": -0.33, "mean_absolute_difference_as_percent_of_the_mean_size": 10.6, "mean_absolute_difference_in_changes_between_members_as_percent_of_their_mean_size": 0.0}, "LDA against r²SCAN+rVV10": {"on_each_member's_sign": {"agree": 2, "disagree": 0}, "on_each_pair's_order": {"agree": 1, "disagree": 0}, "mean_difference": -0.53, "mean_absolute_difference_as_percent_of_the_mean_size": 17.0, "mean_absolute_difference_in_changes_between_members_as_percent_of_their_mean_size": 0.0}, "HSE06 against r²SCAN+rVV10": {"on_each_member's_sign": {"agree": 2, "disagree": 0}, "on_each_pair's_order": {"agree": 1, "disagree": 0}, "mean_difference": 1.17, "mean_absolute_difference_as_percent_of_the_mean_size": 37.5, "mean_absolute_difference_in_changes_between_members_as_percent_of_their_mean_size": 0.0}, "dielectric-dependent hybrid against r²SCAN+rVV10": {"on_each_member's_sign": {"agree": 2, "disagree": 0}, "on_each_pair's_order": {"agree": 1, "disagree": 0}, "mean_difference": 1.45, "mean_absolute_difference_as_percent_of_the_mean_size": 46.5, "mean_absolute_difference_in_changes_between_members_as_percent_of_their_mean_size": 50.0}}}]}